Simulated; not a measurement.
{"fragment": "SiH2I2", "formula": "SiH2I2", "covered_by": "PF3*, 7 in the cell, or 4.4 a nm²", "face": "MnP-type RhSi(011)", "about": "Part of a network of reactions for the thermal atomic layer deposition of RhSi on itself. The slab was cut from the crystal at rev-vdW-DF2's lattice (a = 5.570, b = 3.107, c = 6.393 Å), and is 7.0 Å thick, with its lowest 50% of atoms held and Si outermost. In rev-vdW-DF2 it had the lowest surface energy of 38 endings of 9 low-index faces that aren't polar, each in its smallest cell, at chemical potentials midway between those of the film's equilibria with its two neighbouring solids. In rev-vdW-DF2's tests of this slab with Cl, CO and an adatom, a finer k-mesh than the energies' moved an energy of adsorption by up to 0.02 eV (1.2%), and more held layers by 0.05 eV (3.8%), where the percentages are of those energies' mean size. The film is taken to be this form of the crystal, though it may grow in another, or be amorphous.", "method": "Plane-wave PAW DFT in our DFT code. rev-vdW-DF2 made the structures and vibrations, from starts that learned potentials proposed, and r²SCAN+rVV10, optB88-vdW and RPBE are single points on those structures. optB88-vdW is close kin to rev-vdW-DF2, so their agreement shows little. RPBE has no dispersion, so it binds large fragments too weakly, to the slab and to each other. A star marks what is adsorbed. Energies are electronic, with no zero-point energy unless they say so. PET-MAD ran with D3 dispersion. The slab is Rh48Si48, with its lowest 48 atoms held, in a cell of 1.58 nm² by 27.5 Å, with a dipole correction. Its k-mesh is 2×2 shifted for structures and 2×2 shifted for energies, which are extrapolated from a Gaussian smearing of 0.2 eV. Each energy had a search for lower electronic states. rev-vdW-DF2's also tested for a magnet, and the other methods have spin only where it found one. In a bond or a structure the slab's atoms are marked (s) and the layer's (l), and z is from the slab's highest atom under the layer alone. Atoms count as bonded within 1.22 times the sum of their covalent radii plus 0.1 Å, and hollows of different stacking aren't told apart. Wavenumbers are with the slab held still, so by the reduced mass the stretch of a bond to one of its atoms is too low, by up to about half where that atom is much the lighter. The layer is held still too, so the stretch of a heavy atom's bond to one of its light atoms can be several times too low. The layer's copies are spectators, and whatever the equation names is added to them. Every structure has that same count, which stay whole on the slab but are arranged anew, and its energy is taken against the layer alone, as its own search arranged it, which needn't be the lowest way. What is added can squeeze the spectators into the rest of a small cell, which can cost more than on a wide face at this coverage. Only a metal atom that is added, bare or in a complex, may bond to spectators, and not if one of its ligands is their like. Any other bond to one counts as another species, and so as another step. Whether such a layer would form, or last at a process's temperature, isn't tested here.", "the_layer_alone_in_rev-vdW-DF2": {"copies_by_their_bonds": {"P to 1 Rh": 7}}, "known_errors": ["Against 9 binding energies of H, O and small molecules on Ru, Rh and Ir, derived from measurements, the mean absolute error was 0.33 eV (29% of the mean size) in rev-vdW-DF2, 0.49 (43%) in r²SCAN+rVV10, 0.33 (29%) in optB88-vdW and 0.29 (25%) in RPBE. In rev-vdW-DF2, all of them were too strong. RPBE's error is mostly that of NH₃ and two alkanes, which it binds too weakly or not at all. In rev-vdW-DF2, 7 differences between them of over 0.2 eV (0.61 on average) were 25% off, and 100% had the right sign. So rev-vdW-DF2 missed our pass mark (0.2 eV and 25%, with differences under 50% off and 85% right in sign). Trends between faces are barely tested. No measured case had a halogen, a precursor or a large ligand, or was on Mo or a compound.", "That check is of clean faces. Among spectators only two values were checked, water's binding among O on Ru and CO's barrier to burning among O on Rh (with 0.44 of a layer, against the measured 0.5), and the mean absolute error was 0.18 eV (20% of the mean size) in rev-vdW-DF2, 0.33 (37%) in r²SCAN+rVV10, 0.18 (21%) in optB88-vdW and 0.27 (30%) in RPBE. These are too few for a pass.", "A lower arrangement may exist. A fragment that is no step's reactant has seldom had such a start.", "Of 161 random states and tops on covered faces, a search twice as long from another seed found one lower by over 0.1 eV for 29 (18%), by 1.12 eV at most, and only a higher one for 25. It found one for 1 of the 2 that had none.", "In 14 random cases with no spin in the narrower cells, VASP's r²SCAN+rVV10 gave the saddles' heights over their two ends within 0.008 eV of this program's on average (1.0% of their mean size), and 0.04 eV at worst."], "search": "The learned potential PET-MAD relaxed 56 starts, and then 32 changes to the lowest. The starts brought the free molecule down onto the layer or into a hole in it, or took its poses from the clean face, so a lower form may lie behind a barrier. Some were set aside, as a spectator broke up (10 starts). Another learned potential relaxed the lowest again. DFT relaxed 6 of the proposed structures.", "reaction": "SiH2I2(g) → SiH2I2*", "its_energy_eV": {"covered": {"rev-vdW-DF2": -0.36, "r²SCAN+rVV10": -0.42, "optB88-vdW": -0.53, "RPBE": 0.23, "range": "0.76 eV, 197% of their mean size (0.17 eV without RPBE)", "signs": "differ, but only by RPBE's"}, "clean": {"rev-vdW-DF2": -0.77, "r²SCAN+rVV10": -0.83, "optB88-vdW": -0.83, "RPBE": 0.29}}, "rise_from_the_clean_face_eV": {"rev-vdW-DF2": 0.41, "r²SCAN+rVV10": 0.41, "optB88-vdW": 0.3, "RPBE": -0.05, "range": "0.46 eV, 157% of their mean size (0.11 eV without RPBE)", "signs": "differ, but only by RPBE's"}, "in_rev-vdW-DF2": {"bonded": "it lies clear of the slab", "bonded_on_the_clean_face": "I to 1 Rh", "bonds_to_the_slab_Å": "none, and the nearest contact is 4.62 Å", "own_bonds_Å": {"I1–Si2": 2.45, "Si2–H3": 1.49, "Si2–H4": 1.49, "Si2–I5": 2.45}, "bader_charge_e": 0.07, "bader_charges_e": {"I1": -0.48, "Si2": 2.29, "H3": -0.62, "H4": -0.61, "I5": -0.51}, "work_function_eV": {"the_layer_alone": 5.37, "with_it": 5.31}, "wavenumbers_cm-1": "10 19 22 26 28 73 86 314 376 493 636 762 906 2177 2198", "to_the_nearest_spectators_Å": ["H4–F(l) 3.19", "I1–F(l) 3.34", "I1–F(l) 3.59"], "structure_Å": "I1 0.00 0.00 4.26; Si2 1.24 -1.69 5.53; H3 1.75 -1.05 6.76; H4 2.35 -2.21 4.68; I5 -0.20 -3.56 6.18; F(l) 4.03 -4.09 2.73; F(l) -0.92 2.78 2.65; F(l) 2.65 1.61 2.46"}, "notes": ["SiH2I2* is bound differently on the clean face (I to 1 Rh), so the two faces' values are of unlike states."], "doubts": ["Some of these results are doubtful; see the notes after them."], "notes_on_the_results": {"doubts": ["In rev-vdW-DF2 1 of 5 starts of SiH2I2* on the clean face didn't stay as they were. The lowest of those became SiHI2* + H*, 0.65 eV below the given state, which may be short-lived.", "On PET-MAD 15 of 112 starts of SiH2I2* on the clean face broke up, so it may split as it lands. Its state is only the lowest that stayed whole."]}, "run_times": ["a search for a fragment's layers with the learned potential PET-MAD (144 atoms): 4,945 s on 16 vCPUs (AMD EPYC).", "anneals by molecular dynamics, and relaxations with a learned potential, and not DFT (124 atoms): 67 s on one shared H100.", "relaxations with a learned potential, and not DFT, 2 runs (124 to 129 atoms): 1 to 3 s each on one shared H100.", "rev-vdW-DF2 relaxation of a slab in our DFT code, 10 runs (124 to 129 atoms): 134 to 494 s each on 16 vCPUs (AMD EPYC, Intel Xeon).", "rev-vdW-DF2 single point on a slab in our DFT code, with a search for lower electronic states, 4 runs (124 to 129 atoms): 41 to 859 s each on 16 vCPUs (AMD EPYC, Intel Xeon).", "a search for a fragment's poses with the learned potential PET-MAD (101 atoms): 701 s on 16 vCPUs (AMD EPYC).", "a search for a fragment's poses among spectators with the learned potential PET-MAD (129 atoms): 437 s on 16 vCPUs (AMD EPYC).", "r²SCAN+rVV10 single point on a slab in our DFT code, with a search for lower electronic states, 2 runs (124 to 129 atoms): 258 to 306 s each on 16 vCPUs (AMD EPYC, Intel Xeon).", "optB88-vdW single point on a slab in our DFT code, with a search for lower electronic states, 2 runs (124 to 129 atoms): 46 to 111 s each on 16 vCPUs (AMD EPYC, Intel Xeon).", "RPBE single point on a slab in our DFT code, with a search for lower electronic states, 2 runs (124 to 129 atoms): 45 to 73 s each on 16 vCPUs (AMD EPYC, Intel Xeon).", "rev-vdW-DF2 force constants of an adsorbate by finite differences in our DFT code (129 atoms): 704 s on 16 vCPUs (AMD EPYC)."]}